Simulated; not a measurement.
{"formula": "SrLaMg6", "space_group": "Amm2", "property": "electric field gradients and quadrupole couplings", "method": {"name": "r²SCAN", "program": "dft", "known_error": "In our tests on 74 crystals, 83 quadrupole couplings of various elements lay typically 10% from the measured ones, and within 25% four times in five, though small ones can be far off."}, "notes": ["The gradients are for atoms at rest. Vzz is the tensor's principal value of largest size. A coupling is the size of eQVzz/h, for the isotope's tabulated quadrupole moment Q (Stone, IAEA, INDC(NDS)-0833, 2021). A site's number counts its element's sites in the structure's order."], "caution": "Some of these results are doubtful; see the notes after them.", "structure": {"cell": {"a": 5.287, "b": 7.283, "c": 11.949}, "sites": [["Sr", "2a", 0, 0, 0], ["La", "2b", 0.5, 0, 0.3079], ["Mg", "2a", 0, 0, 0.4895], ["Mg", "2b", 0.5, 0, 0.8095], ["Mg", "4d", 0, 0.2233, 0.739], ["Mg", "4e", 0.5, 0.2141, 0.571]], "relaxed_in": "r²SCAN", "starting_structure": "a calculated one from the Alexandria database"}, "values": {"sites": {"Sr": {"Vzz_1e21_V_per_m2": -2.27, "asymmetry": 0.32, "isotope": "87Sr", "quadrupole_coupling_size_MHz": 16.8, "highest_NQR_line_MHz": 2.77}, "La": {"Vzz_1e21_V_per_m2": 4.61, "asymmetry": 0.14, "Vzz_axis": "along a", "isotope": "139La", "quadrupole_coupling_size_MHz": 23.0, "highest_NQR_line_MHz": 4.91}, "Mg1": {"Vzz_1e21_V_per_m2": -0.58, "asymmetry": 0.72, "isotope": "25Mg", "quadrupole_coupling_size_MHz": 2.81, "highest_NQR_line_MHz": 0.778}, "Mg2": {"Vzz_1e21_V_per_m2": 1.04, "asymmetry": 0.96, "isotope": "25Mg", "quadrupole_coupling_size_MHz": 4.98, "highest_NQR_line_MHz": 1.33}, "Mg3": {"Vzz_1e21_V_per_m2": 0.48, "asymmetry": 0.4, "isotope": "25Mg", "quadrupole_coupling_size_MHz": 2.33, "highest_NQR_line_MHz": 0.68}, "Mg4": {"Vzz_1e21_V_per_m2": -1.04, "asymmetry": 0.59, "isotope": "25Mg", "quadrupole_coupling_size_MHz": 5.0, "highest_NQR_line_MHz": 1.42}}}, "ground_state": {"method": "r²SCAN", "program": "dft", "energy_above_hull_meV_per_atom": 85, "magnetic_order": "none"}, "notes_on_the_results": {"notes": ["At Sr, Mg1, Mg2, Mg3 and Mg4, a coarser mesh of k-points may change the gradient by up to a quarter, or by 0.04 × 10²¹ V/m² where it is small.", "Where the asymmetry is near 1, Vzz's sign and axis say little.", "The remaining notes are on the crystal's structure and ground state.", "Learned potentials relaxed some other structures of this formula and put them higher, and DFT didn't calculate them, so one may still be lower."]}, "run_times": {"this_property": ["r²SCAN single point with electric field gradients, 2 runs (8 atoms): 8 s (864 k-points) and 22 s (1,872 k-points) on 16 vCPUs (AMD EPYC)."]}}